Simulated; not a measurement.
{"material": "amorphous Al₇₃Sc₂₇ oxide", "family": "amorphous high-κ oxides", "design": {"base": "Al", "second": "Sc", "second_percent": 27, "third": null, "third_percent": 0, "fourth": null, "fourth_percent": 0, "nitrogen": 0}, "nominal_atomic_percent": {"Al": 29.2, "O": 60.0, "Sc": 10.8}, "method": "One cell of this glass, which learned potentials quenched from the melt and DFT then relaxed. One cell's values scatter about the glass's. Springs kept the hot anions from pairing. So fast a quench leaves more disorder than a real glass has, and the composition may really crystallise or unmix. VASP then calculated the cells in r²SCAN+rVV10 at one k-point, without spin. A cell counts as relaxed if no force is over 0.15 eV/Å. A learned potential proposes how the ions follow a strain or a field, and directions in which it slides are pinned. That can leave one cell's modulus a fifth too high. The moduli are Voigt's averages, an upper bound. Neighbours are counted within 1.32 times the cation's usual distance to its three nearest anions, and their means are over the cations. The mean bond length averages each kind of bond's median. The formation energy is from the elements' crystals and molecules, whose runs had their own cutoff and k-meshes, with no correction. The electrons' responses are plain r²SCAN's. The spectrum is of independent electrons on a finer mesh, with the empty bands raised by HSE06's shift. Tauc's line is fitted where α is 30,000 to 200,000 per cm, and no gap is given where it ends well below the cells' lowest transitions. The index is at 633 nm, from ε∞ in a finite field, with that spectrum's dispersion.", "check_against_measurements": {"summary": "Against measurements on dense films and bulk glasses of oxides and oxynitrides, this method's mean error, and its root-mean-square error in a change, were: density 1% low and 5% (45 cases); Young's modulus 18% low and 21% (29 cases); index 1% high and 3% (34 cases); dielectric constant κ 3% low and 37% (76 cases); Tauc gap 13% low and 23% (31 cases, and 1 with no value). Over amorphous materials of all sorts, they were 1% high and 2% for 50 bond lengths, and 1% high and 13% for 53 coordination numbers. No formation energy or thermal conductivity was compared.", "properties": {"density": {"bar": "met", "least_change_taken_as_resolved": "12%"}, "Young's modulus": {"bar": "missed, with an error in a change of 21% (23% among films), against a bar of 11% and 64% for predicting no change", "least_change_taken_as_resolved": "26%"}, "refractive index": {"bar": "missed, with an error in a change of 4.1% among films, against a bar of 3.5% and 19% for predicting no change", "least_change_taken_as_resolved": "7%"}, "dielectric constant κ": {"bar": "missed, with an error in a change of 37% (45% among films), against a bar of 15% and 90% for predicting no change", "least_change_taken_as_resolved": "57%"}, "Tauc gap": {"bar": "missed, with an error in a change of 23%, against a bar of 9% and 39% for predicting no change", "least_change_taken_as_resolved": "26%"}, "mean bond length": {"bar": "missed, with an error in a change of 2.7% among films, against a bar of 2% and 22% for predicting no change", "least_change_taken_as_resolved": "4%"}, "mean coordination number": {"bar": "missed, with an error in a change of 13% (15% among films), against a bar of 10% and 69% for predicting no change", "least_change_taken_as_resolved": "17%"}}}, "atoms_in_the_cell": {"Al": 29, "O": 60, "Sc": 11}, "density_g_per_cm3": 3.325, "youngs_modulus_gpa": 155.942, "mean_coordination": 4.925, "mean_bond_length_angstrom": 1.912, "formation_energy_ev_per_atom": -3.382, "static_dielectric_constant": 10.452, "refractive_index": 1.792, "tauc_gap_ev": 5.865, "bulk_modulus_gpa": 115.969, "shear_modulus_gpa": 61.111, "electronic_dielectric_constant": 3.148, "hse06_gap_between_levels_at_gamma_ev": 5.486, "failures": [], "structure_from_the_learned_potential": {"cubic_cell_side_angstrom": 10.374, "positions_angstrom": {"Al": [[7.497, 6.08, 9.448], [0.754, 3.209, 1.423], [0.647, 6.348, 1.521], [10.186, 5.583, 7.781], [7.787, 4.745, 6.899], [4.193, 0.499, 3.231], [3.402, 7.312, 1.393], [7.4, 3.803, 4.39], [8.864, 1.533, 3.07], [6.511, 8.934, 9.901], [7.889, 6.759, 4.749], [8.263, 7.943, 7.562], [8.135, 6.019, 2.286], [3.491, 0.02, 0.694], [4.291, 3.381, 4.473], [4.164, 8.837, 5.355], [1.651, 8.843, 3.156], [6.101, 2.513, 6.559], [3.749, 4.28, 1.501], [8.867, 3.223, 9.358], [8.013, 0.623, 8.497], [2.562, 5.639, 9.36], [5.826, 8.326, 2.84], [6.823, 0.478, 1.366], [9.373, 8.773, 2.434], [4.98, 0.397, 7.862], [5.551, 4.07, 9.37], [0.397, 0.475, 0.935], [6.963, 3.68, 1.266]], "O": [[1.906, 0.818, 0.113], [7.098, 4.58, 2.815], [9.193, 1.94, 8.13], [5.221, 3.702, 0.78], [8.34, 10.197, 2.295], [2.654, 8.463, 4.593], [7.819, 5.347, 0.679], [7.305, 7.461, 3.2], [3.381, 6.706, 8.174], [6.205, 8.981, 1.261], [7.886, 7.868, 9.499], [8.796, 9.667, 7.64], [1.868, 2.116, 7.865], [3.73, 4.139, 8.882], [2.828, 10.057, 2.449], [9.173, 6.003, 3.809], [3.772, 4.488, 3.223], [8.739, 4.839, 8.617], [0.578, 4.746, 2.257], [9.424, 7.197, 1.565], [3.518, 8.643, 0.258], [6.106, 4.044, 7.589], [7.816, 3.07, 6.177], [4.044, 4.611, 5.783], [1.703, 5.656, 5.296], [3.766, 9.857, 6.75], [4.965, 0.8, 1.675], [7.468, 2.074, 1.993], [1.102, 6.632, 10.215], [0.098, 1.69, 2.195], [1.42, 9.149, 8.622], [7.268, 6.442, 7.541], [7.052, 5.334, 5.328], [4.521, 7.206, 2.717], [5.766, 5.827, 9.387], [8.225, 8.084, 5.775], [4.128, 0.707, 9.421], [0.65, 0.469, 6.328], [1.251, 2.999, 5.434], [9.09, 3.169, 3.995], [9.883, 7.263, 7.947], [1.313, 4.923, 8.283], [8.897, 0.806, 4.736], [5.45, 9.021, 8.504], [5.185, 9.588, 4.031], [7.179, 3.134, 9.866], [9.758, 0.018, 9.945], [9.607, 4.849, 6.296], [4.76, 7.24, 5.689], [10.366, 8.803, 3.91], [0.526, 9.224, 1.554], [2.467, 3.206, 0.982], [7.123, 0.237, 9.984], [6.599, 1.029, 7.477], [3.348, 5.756, 0.618], [5.921, 2.82, 4.718], [4.384, 1.944, 6.913], [1.932, 7.185, 2.44], [3.537, 1.742, 4.281], [10.227, 3.102, 10.353]], "Sc": [[0.197, 4.718, 4.376], [2.543, 1.282, 6.083], [3.348, 8.609, 8.563], [5.147, 5.958, 7.259], [3.368, 6.302, 4.404], [0.582, 0.599, 8.401], [9.616, 9.588, 5.587], [2.279, 4.228, 6.676], [9.688, 2.278, 5.918], [2.935, 2.365, 9.479], [10.335, 8.296, 9.678]]}}, "structure_relaxed_by_dft": {"cubic_cell_side_angstrom": 10.377, "positions_angstrom": {"Al": [[7.505, 6.081, 9.453], [0.754, 3.208, 1.421], [0.644, 6.352, 1.516], [10.19, 5.582, 7.786], [7.788, 4.742, 6.904], [4.193, 0.507, 3.226], [3.401, 7.315, 1.393], [7.4, 3.801, 4.393], [8.866, 1.529, 3.069], [6.508, 8.93, 9.901], [7.883, 6.763, 4.75], [8.259, 7.946, 7.564], [8.137, 6.017, 2.288], [3.493, 0.017, 0.693], [4.287, 3.384, 4.473], [4.171, 8.842, 5.356], [1.654, 8.843, 3.155], [6.094, 2.513, 6.563], [3.748, 4.289, 1.503], [8.869, 3.222, 9.36], [8.008, 0.625, 8.496], [2.563, 5.649, 9.366], [5.827, 8.328, 2.838], [6.827, 0.473, 1.364], [9.378, 8.775, 2.439], [4.978, 0.392, 7.855], [5.549, 4.075, 9.376], [0.403, 0.471, 0.941], [6.966, 3.679, 1.266]], "O": [[1.913, 0.82, 0.117], [7.104, 4.576, 2.817], [9.189, 1.942, 8.129], [5.221, 3.709, 0.782], [8.344, 10.198, 2.298], [2.66, 8.466, 4.594], [7.827, 5.344, 0.678], [7.298, 7.455, 3.201], [3.387, 6.71, 8.177], [6.206, 8.986, 1.259], [7.892, 7.87, 9.502], [8.792, 9.67, 7.644], [1.874, 2.126, 7.875], [3.729, 4.146, 8.882], [2.831, 10.057, 2.447], [9.166, 5.996, 3.819], [3.763, 4.493, 3.225], [8.746, 4.839, 8.622], [0.564, 4.748, 2.248], [9.426, 7.196, 1.579], [3.515, 8.642, 0.254], [6.105, 4.046, 7.594], [7.813, 3.069, 6.181], [4.053, 4.616, 5.788], [1.712, 5.656, 5.301], [3.767, 9.863, 6.748], [4.968, 0.799, 1.667], [7.474, 2.073, 1.987], [1.104, 6.64, 10.212], [0.103, 1.691, 2.198], [1.417, 9.165, 8.612], [7.276, 6.438, 7.546], [7.058, 5.333, 5.335], [4.521, 7.207, 2.715], [5.771, 5.831, 9.393], [8.234, 8.083, 5.778], [4.126, 0.69, 9.416], [0.641, 0.483, 6.34], [1.26, 3.002, 5.444], [9.091, 3.167, 4.001], [9.881, 7.264, 7.942], [1.316, 4.928, 8.29], [8.903, 0.806, 4.736], [5.456, 9.016, 8.494], [5.183, 9.59, 4.025], [7.18, 3.138, 9.866], [9.77, 0.017, 9.948], [9.618, 4.83, 6.305], [4.772, 7.247, 5.695], [10.375, 8.811, 3.915], [0.53, 9.224, 1.56], [2.466, 3.215, 0.98], [7.125, 0.233, 9.982], [6.596, 1.025, 7.471], [3.349, 5.759, 0.617], [5.916, 2.822, 4.723], [4.373, 1.951, 6.922], [1.929, 7.185, 2.437], [3.535, 1.746, 4.281], [10.236, 3.08, 10.349]], "Sc": [[0.203, 4.724, 4.381], [2.529, 1.286, 6.083], [3.339, 8.619, 8.56], [5.152, 5.965, 7.261], [3.377, 6.302, 4.407], [0.586, 0.623, 8.414], [9.622, 9.59, 5.595], [2.293, 4.227, 6.695], [9.689, 2.284, 5.921], [2.951, 2.361, 9.485], [10.338, 8.312, 9.667]]}}, "run_times": ["melt and quench on the learned potential PET-MAD-S 1.6 (with VASP's single points, to correct its pressure), 6 runs (100 atoms): 3,797 to 9,263 s each on 4 vCPUs (AMD EPYC, Intel Xeon).", "r²SCAN+rVV10 relaxation in VASP, 6 runs (100 atoms): 424 to 1,537 s each on 16 vCPUs (AMD EPYC, Intel Xeon).", "r²SCAN response to a field in VASP, 4 runs (100 atoms): 538 to 1,634 s each on 16 vCPUs (AMD EPYC, Intel Xeon).", "r²SCAN+rVV10 force constants in VASP, 4 runs (100 atoms): 438 to 1,056 s each on 16 vCPUs (AMD EPYC, Intel Xeon).", "r²SCAN+rVV10 elastic constants in VASP, 6 runs (100 atoms): 729 to 2,245 s each on 16 vCPUs (AMD EPYC, Intel Xeon).", "HSE06 levels in VASP, 4 runs (100 atoms): 131 to 293 s each on 16 vCPUs (AMD EPYC).", "r²SCAN optical spectrum in VASP, 4 runs (100 atoms): 476 to 1,257 s each on 16 vCPUs (AMD EPYC)."]}